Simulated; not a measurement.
{"formula": "BaThTe4", "space_group": "C2/m", "property": "orbital make-up of the electronic states", "method": {"name": "r²SCAN+rVV10, with Löwdin's projections of the states", "program": "our DFT code", "known_error": "In our tests on 61 crystals, our DFT code and VASP agreed within 0.05 eV on a centre and 1 point on a share nine times in ten, but another choice of orbitals often changes a share by 10 to 60% of itself, and typically moves a centre by 0.1 eV, or by 0.3 for an early metal's d and 0.7 for a metal's p."}, "notes": ["Our DFT code projects the states on free atoms' orbitals, made orthogonal by Löwdin's method, and our own script averages over energy, so counts and shares are approximate.", "A shell's centre is the mean energy of the middle 80% of its filled states, over all its element's atoms, and its marks are the means around their 10% and 90% points. Its count includes its share of the bonds, so a formally empty shell has one too.", "Energies are from the Fermi level, and states are counted down to −12 eV, or −17 for Ba 5p, Th 6d, Te 5s and Te 5p. A shell may have gaps between its marks, so its centre is a mean and needn't be a level. Weight in a distant band can pull a mark far out, and the centre too.", "Densities of states are of both spins, and are converged to about 5%, except beside narrow peaks and in dips. Those at the Fermi level are averaged over about 0.1 eV, so beside a steep edge they take in its tail.", "The rest of the states lies in shells that aren't named, such as most elements' outer s, or in no orbital, as between the atoms. Most metals' empty p shells aren't projected on, so their neighbours' counts and shares take in part of that weight.", "The empty d shell of Ba is projected on for the shares, and not for the counts.", "The d shells of Ba and Th are wide enough to take in part of the neighbours' states, so their weight in the filled states and at the Fermi level can be too high.", "The f shell of Th is empty in the free atom, so its count is mixed in from other states, and its weight in the filled states and at the Fermi level depends much on the projection.", "These states are calculated without spin–orbit coupling, which would split Ba 5p, Te 5p, Th 5f and Th 6d.", "The remaining notes are on the crystal's structure and ground state.", "A real form can lie above another if it is made at high pressure or temperature. DFT can also misrank two forms, as r²SCAN puts rutile above anatase, and hcp Co above bcc."], "values": {"filled_shells": {"Ba 5p": {"electrons_per_atom": 6.0, "centre_eV": -14.05, "lower_mark_eV": -14.2, "upper_mark_eV": -13.3}, "Th 6d": {"electrons_per_atom": 2.5, "centre_eV": null, "lower_mark_eV": null, "upper_mark_eV": -2.0}, "Th 5f": {"electrons_per_atom": 0.6, "centre_eV": -2.23, "lower_mark_eV": -4.8, "upper_mark_eV": -1.0}, "Te 5s": {"electrons_per_atom": 1.8, "centre_eV": -11.35, "lower_mark_eV": -12.8, "upper_mark_eV": -9.3}, "Te 5p": {"electrons_per_atom": 4.5, "centre_eV": -3.0, "lower_mark_eV": -4.9, "upper_mark_eV": -1.6}}, "states_at_the_fermi_level_per_eV_per_atom": 0.086, "mean_states_per_eV_per_atom_in_ranges_from_the_fermi_level": {"−1.5 to 0 eV": 0.21, "−0.3 to 0 eV": 0.084, "0 to 0.3 eV": 0.099, "0 to 1.5 eV": 0.74}, "shares_at_the_fermi_level_percent": {"Te 5p": 69, "Th 5f": 15, "Th 6d": 6, "Ba 5d": 3, "Te 5s": 3, "the rest": 4}, "states_at_the_fermi_level_per_eV_per_atom_of_its_element": {"Ba 5d": 0.018, "Th 6d": 0.03, "Th 5f": 0.079, "Te 5s": 0.004, "Te 5p": 0.089}}, "structure": {"cell": {"a": 16.142, "b": 6.482, "c": 10.417, "beta": 128.94}, "sites": [["Ba", "4i", 0.0983, 0, 0.3035], ["Th", "4i", 0.3584, 0, 0.2199], ["Te", "4i", 0.1014, 0, 0.6523], ["Te", "4i", 0.3872, 0, 0.5552], ["Te", "8j", 0.1417, 0.2505, 0.0458]], "relaxed_in": "r²SCAN+rVV10", "starting_structure": "a calculated one from the Materials Project"}, "ground_state": {"method": "r²SCAN+rVV10", "program": "our DFT code", "energy_above_hull_meV_per_atom": 9, "magnetic_order": "none"}, "notes_on_the_results": {"notes": ["Part of Th 6d lies far down, among the s bands, which pull its lower mark down to −10.7 eV, and can pull its centre too, which comes out at −3.98 eV, so neither is given as a value.", "Within 1.5 eV of the Fermi level the density of states, per eV and atom and averaged over about 0.1 eV, is highest (3.34) at the upper end of that range. Within 1.5 eV of the Fermi level it is lowest (0.083) at −0.30 eV.", "The remaining notes are on the crystal's structure and ground state.", "The crystal lies 9 meV per atom above another structure of this formula, one from our own calculations in space group P2_1."]}, "run_times": {"this_property": ["Our DFT code, r²SCAN+rVV10 single point with density of states, 2 runs (12 atoms, 7×7×7 k-mesh, 12×12×12 k-mesh for the density of states): 3.2 to 4.1 min each on 16 vCPUs (AMD EPYC).", "Of these, the runs added for the analysis of the shells (methods run: r²SCAN+rVV10) used 52 vCPU-minutes.", "Of these, the runs added for the analysis of the Fermi level (methods run: r²SCAN+rVV10) used 66 vCPU-minutes.", "A calculation may also rest on runs that weren't added for it."]}}